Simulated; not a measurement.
{"formula": "Li3Cr2(CO3)2(PO4)2", "space_group": "P1", "property": "effective masses", "method": {"name": "r²SCAN+U without spin–orbit coupling or phonons, as the bare bands' conductivity masses, averaged over each edge's carriers at 300 K", "program": "The DFT code and BoltzTraP2 26.3.1"}, "notes": ["A carrier's mass is the harmonic mean over directions.", "The distance to the next band is the least at one k-point, among the states within 0.1 eV of the edge.", "A density-of-states mass is that of one band with both spins which would hold as many carriers.", "The moments are held in their order, which a real crystal may have lost at 300 K. Another order, even of nearly the same energy, can halve or double a heavy mass.", "Values are capped at 50 mₑ. A heavier mass is only rough, and the interpolation's noise can make it far too light.", "These masses can depend strongly on the U, and with the same U two codes differed by a quarter in one of our tests. Real carriers in such a crystal may hop as small polarons, which are left out.", "Coordinates of k are in the reciprocal axes of the conventional cell.", "The remaining notes are on the crystal's structure and ground state.", "In our tests on oxides, the gap in r²SCAN with a U missed measured ones by 0.5 eV on average, and was about as often too wide as too narrow.", "r²SCAN+U can choose the wrong magnetic order, or give one to a crystal that really has none."], "caution": "Some of these results are doubtful; see the notes after them.", "structure": {"cell": {"a": 4.964, "b": 6.223, "c": 8.326, "alpha": 95.17, "beta": 95.11, "gamma": 93.37}, "sites": [["Li", "1a", 0, 0, 0], ["Li", "1a", -0.0131, 0.3012, 0.6519], ["Li", "1a", 0.4839, 0.7505, 0.1886], ["Cr", "1a", 0.5537, 0.9475, 0.6049], ["Cr", "1a", 0.9433, 0.4168, 0.262], ["C", "1a", 0.0517, 0.4426, 0.993], ["C", "1a", 0.4485, 0.9355, 0.8772], ["P", "1a", 0.0235, 0.9395, 0.3566], ["P", "1a", 0.4817, 0.4341, 0.5083], ["O", "1a", 0.123, 0.4366, 0.8559], ["O", "1a", 0.1721, 0.4364, 0.4712], ["O", "1a", 0.2199, 0.4968, 0.1271], ["O", "1a", 0.2713, -0.071, 0.7521], ["O", "1a", 0.3264, 0.9045, 0.3916], ["O", "1a", 0.3809, 0.9249, 0.0176], ["O", "1a", 0.6108, 0.6479, 0.5893], ["O", "1a", 0.5488, 0.2622, 0.6235], ["O", "1a", 0.6117, 0.3757, 0.3491], ["O", "1a", 0.6976, 0.9553, 0.8402], ["O", "1a", 0.8103, 0.3885, 1.0333], ["O", "1a", 0.8983, 0.0156, 0.5102], ["O", "1a", 0.8703, 0.7321, 0.2705], ["O", "1a", 0.992, 0.1114, 0.2318]], "relaxed_in": "r²SCAN+U (U = 1 eV on Cr)", "starting_structure": "a calculated one from the Materials Project"}, "values": {"electron_mass_mₑ": 6.9, "electron_masses_by_direction_mₑ": {"at 4° from b": 2.9, "at 10° from a": 14, "at 10° from the normal to the ab plane": "over 50"}, "electron_density_of_states_mass_mₑ": 5.1, "effective_density_of_conduction_states_at_300_K_per_cm3": 2.9e+20, "conduction_bottom_at": "zone-boundary point k = (0, 0.5, 0)", "distance_to_the_next_conduction_band_of_its_spin_eV": 2.69, "distance_to_the_conduction_bottom_of_the_other_spin_eV": 2.91, "hole_mass_mₑ": 12, "hole_masses_by_direction_mₑ": {"at 10° from [10−1]": 6.1, "at 10° from the normal to the ac plane": 16, "at 25° from [101]": 37}, "hole_density_of_states_mass_mₑ": 7.1, "effective_density_of_valence_states_at_300_K_per_cm3": 4.8e+20, "valence_top_at": "zone-boundary point k = (0.5, 0, −0.5)", "distance_to_the_next_valence_band_of_its_spin_eV": 0.13, "distance_to_the_valence_top_of_the_other_spin_eV": 0.98}, "ground_state": {"method": "r²SCAN+U", "program": "dft", "energy_above_hull_meV_per_atom": 60, "magnetic_order": "ferromagnetic", "kind_of_order_is_decided_in_this_method": false}, "notes_on_the_results": {"notes": ["Electrons, whose edge lies at the zone-boundary point k = (0, 0.5, 0): 2.86 mₑ at 4° from b, 14.1 at 10° from a and 79 at 10° from the normal to the ab plane, with a harmonic mean of 6.93. Their density-of-states mass, that of one band with both spins which would hold as many carriers as all their valleys do, is 5.07 mₑ. At the edge's own wavevector, the next band of its spin lies 3.11 eV higher. Among the states within 0.1 eV of the edge, that vertical distance falls to about 2.69 eV. The other spin's edge lies about 2.91 eV higher.", "HSE06 puts the valence top at Γ, so the holes' masses may differ from these.", "The gap of these bands, 0.10 eV, is well under HSE06's, 0.90, but HSE06 can overstate the gaps of such compounds, so either may be the nearer.", "The real crystal may be a metal, without these band edges.", "The remaining notes are on the crystal's structure and ground state.", "The crystal's relaxation moved far from the starting structure.", "The magnetic order is undecided, since the lowest states are too close to rank with confidence."], "on_the_method": {"known_error": "We have no test on magnets or on bands as narrow as its electrons' and holes', whose masses depend strongly on the functional and the U, and whose real carriers often hop as small polarons."}}, "run_times": {"this_property": ["r²SCAN+U single point with band energies, 4 runs (23 atoms, 192 k-points, spin-polarised): from 84 s (bands at 114 k-points) to 3.3 min (bands at 320 k-points) on 16 vCPUs (Intel Xeon), summing to 9.3 min.", "BoltzTraP2, band interpolation and Boltzmann transport (23 atoms, 3 bands, 382 irreducible k-points): 3 s on 4 vCPUs (AMD EPYC).", "Together these used 2.5 vCPU-hours."]}}